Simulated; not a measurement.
{"formula": "CH7N7O4", "space_group": "P-1", "property": "effective masses", "method": {"name": "r²SCAN+rVV10 without spin–orbit coupling or phonons, as the bare bands' conductivity masses, averaged over each edge's carriers at 300 K", "program": "The DFT code and BoltzTraP2 26.3.1"}, "notes": ["A carrier's mass is the harmonic mean over directions.", "The distance to the next band is the least at one k-point, among the states within 0.1 eV of the edge.", "A density-of-states mass gives the effective density of states at 300 K, and can lie under the conductivity mass where a band isn't parabolic.", "Values are capped at 50 mₑ. A heavier mass is only rough, and the interpolation's noise can make it far too light.", "Coordinates of k are in the reciprocal axes of the conventional cell.", "The remaining notes are on the crystal's structure and ground state.", "In a crystal of molecules, the gap in r²SCAN+rVV10 was typically 35 to 45% narrower than by G₀W₀ in our tests."], "structure": {"cell": {"a": 6.975, "b": 7.089, "c": 8.273, "alpha": 106.44, "beta": 94.42, "gamma": 117.6}, "sites": [["C", "2i", 0.1842, 0.2622, 0.05], ["H", "2i", 0.0591, 0.7423, 0.83], ["H", "2i", 0.1041, 0.7498, 0.0418], ["H", "2i", 0.1616, 0.2444, 0.8005], ["H", "2i", 0.2458, 0.2757, 0.2998], ["H", "2i", 0.3944, 0.244, 0.8983], ["H", "2i", 0.3769, 0.5883, 0.7194], ["H", "2i", 0.4891, 0.1323, 0.2082], ["O", "2i", 0.1391, 0.2626, 0.5155], ["O", "2i", 0.1543, 0.7602, 0.6208], ["O", "2i", 0.3647, 0.8009, 0.1977], ["O", "2i", 0.4227, 0.7445, 0.4364], ["N", "2i", 0.0005, 0.2741, 0.0639], ["N", "2i", 0.0479, 0.7549, 0.4923], ["N", "2i", 0.1168, 0.7708, 0.3452], ["N", "2i", 0.2512, 0.2468, 0.9039], ["N", "2i", 0.3132, 0.7727, 0.3337], ["N", "2i", 0.3003, 0.2663, 0.1885], ["N", "2i", 0.4985, 0.731, 0.8175]], "relaxed_in": "r²SCAN+rVV10", "starting_structure": "a measured one from the Crystallography Open Database"}, "values": {"electron_mass_mₑ": 5.4, "electron_masses_by_direction_mₑ": {"at 7° from [110]": 2.0, "at 6° from [1−10]": 20, "at 3° from the normal to the ab plane": "over 50"}, "electron_density_of_states_mass_mₑ": 7.7, "effective_density_of_conduction_states_at_300_K_per_cm3": 5.4e+20, "conduction_bottom_at": "zone-boundary point k = (0.5, −0.5, 0)", "distance_to_the_next_conduction_band_eV": 0.27, "hole_mass_mₑ": 18, "hole_masses_by_direction_mₑ": {"at 22° from [111]": 11, "at 17° from [1−1−1]": 19, "at 9° from [11−1]": 44}, "hole_density_of_states_mass_mₑ": 14, "effective_density_of_valence_states_at_300_K_per_cm3": 1.4e+21, "valence_top_at": "zone-boundary point k = (0.5, −0.5, 0.5)", "distance_to_the_next_valence_band_eV": 0.17}, "ground_state": {"method": "r²SCAN+rVV10", "program": "dft", "energy_above_hull_meV_per_atom": 482, "magnetic_order": "none"}, "notes_on_the_results": {"notes": ["Electrons, whose edge lies at the zone-boundary point k = (0.5, −0.5, 0): 2.01 mₑ at 7° from [110], 20.3 at 6° from [1−10] and 86 at 3° from the normal to the ab plane, with a harmonic mean of 5.38. Their density-of-states mass, with all bands and valleys, is 7.70 mₑ. At the edge's own wavevector, the next band lies 0.43 eV higher. Among the states within 0.1 eV of the edge, that vertical distance falls to about 0.27 eV.", "The remaining notes are on the crystal's structure and ground state.", "Its volume ends 8% smaller than in the measured structure from which it began. The calculation leaves out thermal and zero-point expansion."], "on_the_method": {"known_error": "We have no test on crystals of molecules or on bands as narrow as its electrons' and holes', whose masses depend strongly on the functional, and whose real carriers often hop as small polarons."}}, "run_times": {"this_property": ["r²SCAN+rVV10 single point with band energies, 5 runs (38 atoms, 32 k-points): from 11 s (bands at 33 k-points) to 38 s (bands at 320 k-points) on 16 vCPUs (AMD EPYC), summing to 2.1 min.", "BoltzTraP2, band interpolation and Boltzmann transport (38 atoms, 6 bands, 389 irreducible k-points): 8 s on 4 vCPUs (AMD EPYC).", "Together these used 34 vCPU-minutes."]}}